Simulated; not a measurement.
{"formula": "CaAlNbO5", "space_group": "C2/c", "property": "relaxed structure and formation energy", "method": {"name": "r²SCAN", "program": "dft", "known_error": "On oxides and halides in our tests, it missed measured formation enthalpies by 0.07 eV per atom and volumes by 1% on average. Its competing phases and elements may have used any of our builds. Put on one zero, their energies agreed within 0.13 meV per atom in nine of ten, but about one magnetic run in fifty ended in another state."}, "notes": ["A learned potential took the relaxation's first steps, and DFT finished it. No distortion of lower symmetry was looked for, except any that an order of spins or orbitals brings, so the crystal may be unstable against one.", "The hull is built from a list of measured and predicted phases of these elements, in the same method. Most of those were relaxed by a learned potential and then loosely by DFT, which in a few left the potential's cell as it was.", "In our tests the cohesive energies of 22 transition metals missed by 0.4 eV per atom on average, and a compound carries its elements' errors in proportion.", "A label such as O1 counts that element's sites, in the structure's order.", "The formation energy is relative to fcc Ca, fcc Al, bcc Nb and O₂ molecules.", "Our list of phases has no other structure of this formula, so none was compared.", "In a wide-gap oxide of Ti, V, Nb, Ta, Mo or W, the gap in r²SCAN is typically 0 to 15% below the measured edge of absorption, by our tests."], "structure": {"cell": {"a": 6.711, "b": 8.946, "c": 7.366, "beta": 114.4}, "sites": [["Ca", "4e", 0, 0.3324, 0.25], ["Al", "4e", 0, 0.6838, 0.25], ["Nb", "4a", 0, 0, 0], ["O", "4e", 0, 0.0742, 0.25], ["O", "8f", 0.1047, 0.2041, 0.6131], ["O", "8f", 0.1912, 0.4417, 0.9133]], "relaxed_in": "r²SCAN", "before_relaxation": {"source": "a calculated one from the Alexandria database", "space_group": "C2/c", "cell": {"a": 6.814, "b": 9.04, "c": 7.491, "beta": 114.74}, "sites": [["Ca", "4e", 0, 0.3321, 0.25], ["Al", "4e", 0, 0.6838, 0.25], ["Nb", "4a", 0, 0, 0], ["O", "4e", 0, 0.0747, 0.25], ["O", "8f", 0.1043, 0.2049, 0.6141], ["O", "8f", 0.1905, 0.4423, 0.9112]]}}, "values": {"formation_energy_eV_per_atom": -3.211, "energy_above_hull_meV_per_atom": 23, "cohesive_energy_eV_per_atom": 6.5, "band_gap_eV": 3.75, "gap_is_direct": false, "least_direct_gap_eV": 3.82, "density_g_per_cm3": 3.96, "volume_Å3_per_atom": 12.58, "magnetic_order": "none", "dimensions_of_bonding": 3, "is_polar": false, "nearest_neighbours_Å": {"Al–O": 1.75, "Nb–O": 1.96, "Ca–O": 2.31}, "neighbours": {"Ca": "7 O at 2.31 to 2.72 Å", "Al": "4 O (2 at 1.75 and 2 at 1.76 Å) [AlO₄ tetrahedron, angles 100 to 114°]", "Nb": "6 O (2 at 1.96, 2 at 1.97 and 2 at 2.01 Å) [NbO₆ octahedron, angles 87 to 93°]", "O1": "2 Nb at 1.96 Å (140° apart) and 1 Ca at 2.31 Å", "O2": "1 Al at 1.76 Å, 1 Nb at 2.01 Å (Al–O–Nb 127°) and 2 Ca at 2.44 and 2.72 Å", "O3": "1 Al at 1.75 Å, 1 Nb at 1.97 Å (Al–O–Nb 140°) and 1 Ca at 2.43 Å"}, "shortest_distances_of_other_pairs_Å": {"Ca–Al": 3.14, "Al–Nb": 3.38, "Ca–Nb": 3.43, "Nb–Nb": 3.68}, "lowest_mixture_of_other_formulas": [{"formula": "Ca2Nb2O7", "space_group": "P2_1", "share_of_atoms": 0.688, "formation_energy_eV_per_atom": -3.2, "structure_is_from": "the Materials Project"}, {"formula": "Al2O3", "space_group": "R-3c", "share_of_atoms": 0.312, "formation_energy_eV_per_atom": -3.308, "structure_is_from": "the Materials Project"}], "energy_above_that_mixture_meV_per_atom": 23}, "notes_on_the_results": {"notes": ["Through its 7 O, Ca shares edges with 2 Ca, 1 Al and 4 Nb, and corners with 4 Al. Through its 4 O, Al shares an edge with 1 Ca, and corners with 4 Ca and 4 Nb. Through its 6 O, Nb shares edges with 4 Ca, and corners with 4 Al and 2 Nb (Nb–O–Nb 140°).", "No moments survive from a start with parallel spins.", "The band gap is indirect, from a point near k = (0.31, 0, −0.17) to Γ. At their nearest, the two edges' k-points lie 0.29 Å⁻¹ apart. The least direct gap lies at Γ. Here k is in the reciprocal axes of the conventional cell."]}, "run_times": {"relaxation_and_ground_state": ["The learned potential PET-MAD, first guess at the structure, which DFT may not use (16 atoms): 11 s on 4 vCPUs (AMD EPYC).", "r²SCAN single point (16 atoms, 48 k-points, spin-polarised): 12 s on 4 vCPUs (AMD EPYC).", "r²SCAN single point (16 atoms, 245 k-points): 11 s on 16 vCPUs (AMD EPYC).", "r²SCAN relaxation (16 atoms, 48 k-points, 6 steps): 9 s on 16 vCPUs (AMD EPYC).", "r²SCAN single point with band energies (16 atoms, 48 k-points, bands at 108 k-points): 10 s on 16 vCPUs (AMD EPYC).", "r²SCAN single point with band energies (16 atoms, 48 k-points, bands at 22 k-points): 10 s on 4 vCPUs (AMD EPYC).", "Together these used 10 vCPU-minutes."]}}